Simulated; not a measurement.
{"material": "amorphous Al₆₁B₃₃Si₆ oxynitride with 39% N", "family": "silicate glasses and oxynitrides", "design": {"base": "Al", "second": "Si", "second_percent": 6, "third": "B", "third_percent": 33, "fourth": null, "fourth_percent": 0, "nitrogen": 39}, "nominal_atomic_percent": {"Al": 26.75, "B": 14.47, "N": 21.9, "O": 34.25, "Si": 2.63}, "method": "One cell of this glass, which learned potentials quenched from the melt and DFT then relaxed. One cell's values scatter about the glass's. Springs kept the hot anions from pairing. So fast a quench leaves more disorder than a real glass has, and the composition may really crystallise or unmix. VASP then calculated the cells in r²SCAN+rVV10 at one k-point, without spin. A cell counts as relaxed if no force is over 0.15 eV/Å. A learned potential proposes how the ions follow a strain or a field, and directions in which it slides are pinned. That can leave one cell's modulus a fifth too high. The moduli are Voigt's averages, an upper bound. Neighbours are counted within 1.32 times the cation's usual distance to its three nearest anions, and their means are over the cations. The mean bond length averages each kind of bond's median. The formation energy is from the elements' crystals and molecules, whose runs had their own cutoff and k-meshes, with no correction. The electrons' responses are plain r²SCAN's. The spectrum is of independent electrons on a finer mesh, with the empty bands raised by HSE06's shift. Tauc's line is fitted where α is 30,000 to 200,000 per cm, and no gap is given where it ends well below the cells' lowest transitions. The index is at 633 nm, from ε∞ in a finite field, with that spectrum's dispersion.", "check_against_measurements": {"summary": "Against measurements on dense films and bulk glasses of oxides and oxynitrides, this method's mean error, and its root-mean-square error in a change, were: density 1% low and 5% (45 cases); Young's modulus 18% low and 21% (29 cases); index 1% high and 3% (34 cases); dielectric constant κ 3% low and 37% (76 cases); Tauc gap 13% low and 23% (31 cases, and 1 with no value). Over amorphous materials of all sorts, they were 1% high and 2% for 50 bond lengths, and 1% high and 13% for 53 coordination numbers. No formation energy or thermal conductivity was compared.", "properties": {"density": {"bar": "met", "least_change_taken_as_resolved": "12%"}, "Young's modulus": {"bar": "missed, with an error in a change of 21% (23% among films), against a bar of 11% and 64% for predicting no change", "least_change_taken_as_resolved": "26%"}, "refractive index": {"bar": "missed, with an error in a change of 4.1% among films, against a bar of 3.5% and 19% for predicting no change", "least_change_taken_as_resolved": "7%"}, "dielectric constant κ": {"bar": "missed, with an error in a change of 37% (45% among films), against a bar of 15% and 90% for predicting no change", "least_change_taken_as_resolved": "57%"}, "Tauc gap": {"bar": "missed, with an error in a change of 23%, against a bar of 9% and 39% for predicting no change", "least_change_taken_as_resolved": "26%"}, "mean bond length": {"bar": "missed, with an error in a change of 2.7% among films, against a bar of 2% and 22% for predicting no change", "least_change_taken_as_resolved": "4%"}, "mean coordination number": {"bar": "missed, with an error in a change of 13% (15% among films), against a bar of 10% and 69% for predicting no change", "least_change_taken_as_resolved": "17%"}}}, "atoms_in_the_cell": {"Al": 28, "B": 15, "N": 23, "O": 36, "Si": 3}, "density_g_per_cm3": 2.758, "youngs_modulus_gpa": 156.679, "mean_coordination": 4.0, "mean_bond_length_angstrom": 1.741, "formation_energy_ev_per_atom": -2.231, "bulk_modulus_gpa": 115.737, "shear_modulus_gpa": 61.473, "failures": [], "structure_from_the_learned_potential": {"cubic_cell_side_angstrom": 10.488, "positions_angstrom": {"Al": [[0.257, 2.941, 8.789], [4.822, 2.734, 10.037], [4.846, 3.02, 3.036], [10.409, 0.478, 3.44], [5.657, 7.728, 10.352], [1.76, 8.61, 7.155], [7.511, 1.439, 2.26], [4.053, 6.153, 8.322], [3.984, 7.936, 2.261], [9.09, 7.826, 7.858], [6.859, 4.287, 1.051], [10.402, 7.799, 0.407], [9.277, 7.909, 2.877], [3.028, 0.588, 2.988], [7.768, 2.595, 9.573], [6.475, 0.031, 9.419], [2.628, 8.363, 9.88], [1.717, 6.364, 1.962], [6.474, 7.418, 7.412], [1.115, 6.121, 8.793], [1.884, 3.289, 4.088], [4.064, 10.336, 0.475], [8.512, 10.471, 7.565], [5.517, 4.853, 5.508], [8.697, 5.494, 9.383], [1.359, 8.6, 4.136], [5.696, 10.279, 3.56], [2.238, 1.108, 8.414]], "B": [[1.352, 5.509, 4.53], [7.069, 5.624, 3.387], [8.237, 0.513, 4.886], [5.797, 7.475, 4.552], [0.314, 9.663, 9.012], [0.362, 6.821, 6.173], [4.176, 10.292, 8.102], [6.196, 4.272, 7.943], [3.405, 10.187, 5.678], [9.03, 5.956, 1.703], [0.241, 4.551, 6.289], [6.892, 9.115, 5.877], [2.766, 3.929, 9.313], [7.659, 9.29, 0.995], [8.601, 3.754, 7.29]], "N": [[7.852, 1.016, 8.833], [5.827, 8.104, 5.818], [3.582, 5.061, 9.753], [8.43, 5.279, 0.661], [9.158, 0.76, 6.001], [4.936, 3.669, 1.25], [4.085, 8.41, 0.514], [0.931, 6.843, 4.867], [5.255, 5.172, 7.273], [1.401, 4.4, 5.452], [2.476, 7.313, 8.226], [6.28, 3.677, 9.253], [10.296, 6.673, 1.921], [7.747, 8.861, 7.033], [6.936, 8.977, 10.326], [0.129, 5.757, 7.084], [6.255, 6.121, 4.419], [3.204, 2.625, 9.079], [3.29, 10.181, 9.206], [9.624, 3.597, 6.256], [9.066, 3.74, 8.711], [7.081, 10.144, 4.881], [0.855, 9.376, 10.332]], "O": [[1.368, 4.316, 9.106], [8.165, 6.438, 2.886], [3.064, 2.351, 3.185], [7.276, 3.951, 6.979], [9.974, 6.878, 9.356], [5.331, 1.035, 10.428], [1.654, 4.999, 3.234], [5.343, 8.211, 3.428], [8.669, 1.133, 3.662], [5.788, 6.089, 0.624], [1.095, 10.073, 7.951], [5.477, 10.148, 8.0], [10.066, 9.119, 3.823], [9.514, 9.386, 8.733], [7.855, 6.499, 8.165], [4.606, 3.81, 4.556], [2.276, 7.918, 2.783], [7.241, 10.191, 1.967], [0.585, 2.0, 4.507], [0.075, 8.087, 6.744], [1.604, 6.898, 0.159], [2.493, 0.627, 1.158], [4.4, 10.198, 2.278], [5.975, 1.632, 3.134], [10.388, 0.828, 1.709], [8.889, 8.648, 1.275], [7.676, 2.583, 0.911], [1.596, 10.338, 3.62], [0.854, 2.026, 7.316], [4.077, 0.138, 4.613], [3.446, 0.337, 6.928], [5.258, 7.398, 8.677], [6.956, 4.396, 2.854], [2.5, 9.096, 5.627], [3.568, 6.08, 1.893], [0.779, 1.522, 9.777]], "Si": [[4.38, 5.214, 0.761], [0.977, 0.501, 0.586], [10.285, 2.036, 5.978]]}}, "structure_relaxed_by_dft": {"cubic_cell_side_angstrom": 10.459, "positions_angstrom": {"Al": [[0.241, 2.939, 8.752], [4.8, 2.72, 10.027], [4.86, 3.012, 3.056], [10.372, 0.483, 3.431], [5.652, 7.69, 10.334], [1.749, 8.603, 7.125], [7.496, 1.437, 2.245], [4.026, 6.153, 8.303], [3.983, 7.969, 2.268], [9.06, 7.805, 7.831], [6.837, 4.296, 1.056], [10.37, 7.781, 0.408], [9.249, 7.878, 2.885], [3.029, 0.594, 2.983], [7.738, 2.592, 9.543], [6.467, 0.03, 9.403], [2.621, 8.333, 9.845], [1.734, 6.356, 1.947], [6.46, 7.425, 7.41], [1.105, 6.107, 8.779], [1.855, 3.278, 4.04], [4.05, 10.296, 0.47], [8.502, 10.438, 7.541], [5.638, 4.759, 5.565], [8.672, 5.478, 9.34], [1.353, 8.586, 4.126], [5.688, 10.231, 3.536], [2.235, 1.113, 8.356]], "B": [[1.357, 5.488, 4.5], [7.06, 5.608, 3.398], [8.202, 0.507, 4.87], [5.781, 7.433, 4.571], [0.311, 9.666, 8.998], [0.363, 6.794, 6.149], [4.168, 10.265, 8.097], [6.113, 4.251, 7.943], [3.403, 10.176, 5.659], [9.021, 5.93, 1.692], [0.237, 4.533, 6.262], [6.849, 9.093, 5.867], [2.754, 3.918, 9.303], [7.658, 9.26, 0.988], [8.538, 3.75, 7.223]], "N": [[7.849, 1.009, 8.818], [5.775, 8.082, 5.829], [3.561, 5.056, 9.744], [8.431, 5.249, 0.649], [9.136, 0.749, 5.977], [4.916, 3.654, 1.266], [4.076, 8.379, 0.497], [0.932, 6.823, 4.843], [5.179, 5.128, 7.282], [1.383, 4.379, 5.411], [2.459, 7.299, 8.19], [6.246, 3.657, 9.24], [10.276, 6.646, 1.922], [7.726, 8.84, 7.012], [6.932, 8.938, 10.297], [0.138, 5.733, 7.061], [6.274, 6.092, 4.458], [3.192, 2.619, 9.055], [3.27, 10.153, 9.183], [9.567, 3.595, 6.2], [9.007, 3.727, 8.646], [7.05, 10.111, 4.861], [0.859, 9.362, 10.314]], "O": [[1.342, 4.308, 9.098], [8.128, 6.435, 2.874], [3.074, 2.355, 3.187], [7.194, 3.939, 6.905], [9.94, 6.872, 9.324], [5.319, 1.023, 10.414], [1.652, 4.975, 3.19], [5.363, 8.176, 3.425], [8.637, 1.143, 3.648], [5.798, 6.043, 0.621], [1.092, 10.064, 7.924], [5.469, 10.133, 7.986], [10.028, 9.099, 3.82], [9.492, 9.357, 8.707], [7.828, 6.469, 8.118], [4.705, 3.735, 4.609], [2.266, 7.912, 2.772], [7.227, 10.159, 1.958], [0.567, 2.0, 4.467], [0.073, 8.063, 6.72], [1.594, 6.889, 0.154], [2.496, 0.656, 1.153], [4.364, 10.114, 2.275], [5.948, 1.599, 3.091], [10.355, 0.852, 1.706], [8.891, 8.624, 1.27], [7.655, 2.585, 0.904], [1.592, 10.321, 3.604], [0.845, 2.037, 7.277], [4.082, 0.142, 4.594], [3.428, 0.362, 6.906], [5.247, 7.374, 8.664], [6.954, 4.377, 2.859], [2.496, 9.08, 5.603], [3.58, 6.088, 1.905], [0.755, 1.524, 9.74]], "Si": [[4.363, 5.197, 0.779], [0.975, 0.518, 0.583], [10.243, 2.039, 5.942]]}}, "run_times": ["melt and quench on the learned potential PET-MAD-S 1.6 (with VASP's single points, to correct its pressure), 6 runs (100 to 105 atoms): 6,500 to 7,414 s each on 4 vCPUs (AMD EPYC).", "r²SCAN+rVV10 relaxation in VASP, 6 runs (100 to 105 atoms): 225 to 453 s each on 16 vCPUs (AMD EPYC, Intel Xeon).", "r²SCAN response to a field in VASP, 4 runs (100 to 105 atoms): 790 to 2,144 s each on 16 vCPUs (AMD EPYC).", "r²SCAN+rVV10 force constants in VASP, 4 runs (100 to 105 atoms): 461 to 1,754 s each on 16 vCPUs (AMD EPYC, Intel Xeon).", "r²SCAN+rVV10 elastic constants in VASP, 6 runs (100 to 105 atoms): 725 to 873 s each on 16 vCPUs (AMD EPYC).", "HSE06 levels in VASP, 4 runs (100 to 105 atoms): 106 to 111 s each on 16 vCPUs (AMD EPYC).", "r²SCAN optical spectrum in VASP, 4 runs (100 to 105 atoms): 376 to 596 s each on 16 vCPUs (AMD EPYC, Intel Xeon)."]}